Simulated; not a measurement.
{"formula": "Ca4CdSe5", "space_group": "R-3m", "property": "Bader charges", "method": {"name": "r²SCAN+rVV10, with Bader's analysis of the density", "program": "our DFT code", "known_error": "In our tests on over 100 crystals, our DFT code's and VASP's mean charges of an element differed by 0.01 e in the median, and by about 0.3 e at most, in perchlorates, where our DFT code's match a calculation with all the electrons."}, "notes": ["Sites are numbered by element in the order of the structure's list, and are given only where an element's atoms differ by 0.05 e or more.", "A Bader charge is not an oxidation state: in a salt it's usually smaller, and in an alloy it also counts how the atoms share the space.", "Our own script averages the atoms' charges, and gives any maximum of the density on a bond between two like atoms of a non-metal or metalloid to those atoms.", "The remaining notes are on the crystal's structure and ground state.", "The gap in r²SCAN+rVV10 is typically 20 to 30% too narrow, by our tests."], "structure": {"cell": {"a": 4.152, "c": 50.491}, "sites": [["Ca", "6c", 0, 0, 0.2006], ["Ca", "6c", 0, 0, 0.3982], ["Cd", "3a", 0, 0, 0], ["Se", "3b", 0, 0, 0.5], ["Se", "6c", 0, 0, 0.0988], ["Se", "6c", 0, 0, 0.3024]], "relaxed_in": "r²SCAN+rVV10", "starting_structure": "a calculated one from the Alexandria database"}, "values": {"mean_charges_e": {"Ca": 1.5, "Cd": 0.93, "Se": -1.38}, "charges_of_unlike_sites_e": {"Se1": -1.5, "Se2": -1.5, "Se3": -1.21}, "mean_basin_volumes_Å3": {"Ca": 13.7, "Cd": 18.0, "Se": 35.7}}, "ground_state": {"method": "r²SCAN+rVV10", "program": "our DFT code", "energy_above_hull_meV_per_atom": 24, "magnetic_order": "none"}, "run_times": {"this_property": ["Our DFT code, r²SCAN+rVV10 single point with Bader charges (10 atoms, 196 k-points): 23 s on 4 vCPUs (Intel Xeon)."]}}